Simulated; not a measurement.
{"formula": "NiGa5", "space_group": "I4/mcm", "property": "surface energy and work function", "of": {"face": "(0 0 1)", "termination": "half a plane of Ga, with 2 Ga at 1.37 Å beneath it as cut"}, "method": {"name": "r²SCAN on a slab", "program": "dft", "known_error": "In our r²SCAN tests, work functions were 0.2 eV too low on average and up to 0.7 (37 faces of 16 crystals), and five elements' mean surface energies within 21% of measurement; compounds' are untested."}, "notes": ["The slab has no spin, so any moment that Ni would take up at the face is left out.", "The surface stress is rough: in our test on one face of a metal, it went from 0.8 to 1.9 N/m with the mesh and the thickness.", "The cut leaves half of one plane on each side, and a face that ends in a whole plane can have very different values.", "The cut breaks 30.5 Ga–Ga (2.75 to 2.76 Å) and 5.1 Ni–Ga (2.40 Å) bonds per nm², for the two new faces together.", "The slab is bare and stoichiometric. A learned potential (PET-OMat) chose its cut and starting positions, from which r²SCAN relaxed it. A reconstruction may have been missed, and no other thickness was tried."], "values": {"surface_energy_J_per_m2": 0.91, "work_function_eV": 4.76, "tensile_surface_stress_averaged_over_directions_N_per_m": 1.6, "outer_atoms_move_out_from_slab_middle_A": {"Ga": -0.12}}, "structure": {"cell": {"a": 6.276, "c": 9.604}, "sites": [["Ni", "4a", 0, 0, 0.25], ["Ga", "4c", 0, 0, 0], ["Ga", "16l", 0.1505, 0.6505, 0.1431]], "relaxed_in": "r²SCAN", "starting_structure": "a calculated one from the Materials Project", "slab": {"atoms": 36, "thickness_A": 14.4, "surface_cell": {"a": 6.28, "b": 6.28, "gamma": 90.0}}}, "ground_state": {"method": "r²SCAN", "program": "dft", "energy_above_hull_meV_per_atom": 35, "magnetic_order": "none"}, "notes_on_the_results": {"notes": ["Another cut of this face gives 0.9 J/m², as the mean of its two sides."]}, "run_times": {"this_property": ["The learned potential PET-OMat, first guess at the structure, which DFT may not use (12 atoms): 10 s on 4 vCPUs (Intel Xeon).", "The learned potential PET-OMat, screening and relaxations of candidate slabs, 3 runs (at most 112 atoms): from 97 s (1 face) to 7.9 min (12 faces) on 16 vCPUs (AMD EPYC), summing to 11 min.", "r²SCAN relaxation in a fixed cell (36 atoms, 36 k-points, cell with vacuum, 5 steps): 1.7 min on 4 vCPUs (AMD EPYC).", "r²SCAN relaxation in a fixed cell (48 atoms, 24 k-points, cell with vacuum, 7 steps): 94 s on 16 vCPUs (AMD EPYC).", "r²SCAN single point, 3 runs: from 65 s (12 atoms, 1,215 k-points) to 4.6 min (24 atoms, 585 k-points) on 4 vCPUs, summing to 7.8 min.", "r²SCAN single point (48 atoms, 45 k-points, cell with vacuum): 56 s on 16 vCPUs (AMD EPYC).", "r²SCAN relaxation in a fixed cell (48 atoms, 24 k-points, cell with vacuum, 15 steps): 3.1 min on 16 vCPUs (AMD EPYC).", "r²SCAN relaxation in a fixed cell, 2 runs (36 atoms, 36 k-points, cell with vacuum): 83 s (6 steps) and 2.3 min (5 steps) on 4 vCPUs.", "r²SCAN single point (48 atoms, 45 k-points, cell with vacuum): 94 s on 16 vCPUs (AMD EPYC).", "r²SCAN single point, 3 runs: from 1.9 min (12 atoms, 1,134 k-points) to 6.5 min (36 atoms, 81 k-points, cell with vacuum) on 4 vCPUs, summing to 10 min.", "Together these used 6.5 vCPU-hours.", "These runs were for 5 cuts of its faces together."]}}